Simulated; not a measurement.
{"formula": "CuC2N3", "space_group": "Cmcm", "property": "point defect", "of": {"defect": "Cu vacancy"}, "method": {"name": "r²SCAN+rVV10 supercell at one k-point, searched from several starting structures in PBEsol, corrected for its size, and set against HSE06's band edges", "program": "VASP 6.6.1, with our DFT code for the band edges and the permittivity, and pydefect 0.10.1 for the correction", "known_error": "This sort of defect wasn't checked systematically, but donors' levels deeper than 0.1 eV were 0.4 eV from measured ones on average, and anion vacancies' 0.6 eV, and localised holes were up to 0.8 eV too deep; formation energies were 0.5 eV off for Schottky and Frenkel pairs, nearly all in halides, and a like calculation of neutral oxygen vacancies was 0.8 eV off."}, "notes": ["The remaining notes are on the crystal's structure and ground state.", "The gap in r²SCAN+rVV10 is typically 20 to 30% too narrow, by our tests."], "caution": "Some of these results are doubtful; see the notes after them.", "values": {"host_band_gap_eV": 3.4, "stable_charges": [1, 0, -1], "transition_levels": [{"charges": "+1/0", "above_valence_band_eV": null, "below_conduction_band_eV": null}, {"charges": "0/-1", "above_valence_band_eV": 1.39, "below_conduction_band_eV": 2.01, "kind": "hole localised at the defect"}], "formation_energy_with_fermi_level_at_valence_band_top_eV": {"+1": null, "0": 1.44, "-1": 2.83}, "formation_energy_with_fermi_level_in_mid_gap_eV": 1.13, "growth_for_these_energies": {"chemical_potentials_from_elements_at_0_K_eV": {"Cu": 0.0}, "in_equilibrium_with": ["the phases into which the crystal would decompose, in its place", "elemental Cu"]}, "unpaired_electrons": {"+1": 2, "0": 1, "-1": 0}, "capture_of_a_carrier": {"charge_before": 0, "captures": "electron", "zero_phonon_line_eV": 2.01, "relaxation_energy_eV": 0.28, "mean_phonon_energy_meV": null, "huang_rhys_factor": null, "classical_barrier_to_nonradiative_capture_eV": null, "emission_peak_if_radiative_eV": 1.74, "emission_width_at_300_K_eV": null}}, "structure": {"cell": {"a": 3.37, "b": 5.791, "c": 15.611}, "sites": [["Cu", "4a", 0, 0, 0], ["C", "8f", 0, 0.1842, 0.1767], ["N", "4c", 0, 0.2846, 0.25], ["N", "8f", 0, 0.1197, 0.1059]], "relaxed_in": "r²SCAN+rVV10", "starting_structure": "a calculated one from the Materials Cloud three-dimensional crystals database, as copied in the data set Massive Atomic Diversity"}, "ground_state": {"method": "r²SCAN+rVV10", "program": "our DFT code", "energy_above_hull_meV_per_atom": 346, "magnetic_order": "none"}, "notes_on_the_results": {"notes": ["Charges from +3 to −1 were calculated, in a supercell of 108 atoms whose images lie 10.1 Å apart. There, at one mean-value k-point, away from Γ, VASP relaxed a range of defect structures with PBEsol, and then, with r²SCAN+rVV10, the best at each charge that the defect held. A relaxation stops, often at its first step in the second functional, once it is predicted to gain under 4 meV more in the first or 8 meV in the second, and that gain is counted. One that runs out of steps may have up to 50 meV left. The size correction (after Kumagai and Oba) uses a static permittivity of 4.1 to 8.4 by axis.", "Aligned by the mean electrostatic potential, HSE06's valence-band top lies 0.74 eV below r²SCAN+rVV10's, and its conduction-band bottom 0.36 eV above r²SCAN+rVV10's, whose gap is 2.30 eV with the supercell's settings. Unless it is said below, a deep level stays put while those edges move, so its depth changes by that edge's shift.", "At the level (0/−1) the hole is localised on a single Cu (one with 3 N neighbours). Its energy is taken from the orbital that it empties, in the distorted cell with that orbital filled, since r²SCAN would spread it out, and moves with the valence-band top from r²SCAN to HSE06.", "At a charge of −1, its 2 nearest N (at first 1.79 Å away) move about 0.05 Å outwards. At a charge of +1, with two unpaired electrons and 57% of the atoms' spin on four Cu, its 2 nearest N (at first 1.79 Å away) move about 0.2 Å outwards. At a charge of 0 the defect has the localised hole. 72% of its orbital is on one Cu. The Cu's 3 bonds to N, of 1.82 to 2.27 Å, change by between −0.32 and +0.05 Å. The Cu moves 0.25 Å relative to those neighbours. Farther out, one Cu at 2.92 Å moves most, by 0.68 Å.", "By these energies the crystal can't form from N₂ at 1000 K and 1 bar (−1.03 eV for N), so, of the growths that its competing phases allow, the one that needs the least of that gas is taken, whether or not it is the best. These energies put the crystal 322 meV per atom above its competing phases of other formulas, so it is taken as level with them, which narrows the chemical potentials' range or fixes them.", "At a charge of 0 the defect can capture an electron from the conduction-band bottom, which frees 2.01 eV. The atoms then move, and give 0.28 eV to phonons, so the emission peaks at 1.74 eV. Of that relaxation, 0.11 eV is the correction for the cell's size, mostly for the ions' polarisation beyond it. The motion and its forces are only those within the cell. By the forces that set off that motion, the phonons' mean energy is 108 meV, and so the Huang–Rhys factor is 2.6. That makes the band 0.41 eV wide at half its height in the cold, and 0.41 eV at 300 K. The two states' parabolas cross 2.7 eV up, which is the classical barrier to capture without light. The atoms can also come to rest in another structure, as the check of that charge shows. Any error in HSE06's gap passes into these energies. One pair of parabolas doesn't describe a move with two such ends, so the phonons' energy, the Huang–Rhys factor, the width and the barrier can't be trusted. In our tests in GaN, this method's emission peaks were 0.15 to 0.9 eV too low.", "Its structures include those of a second search, for the crystal's doping limits, which chooses its own starting structures and charges. As a check, the structure that traps the hole was relaxed in r²SCAN+rVV10 without it, at a charge of −1. It ended in another structure, 0.01 eV below the state that is counted, or level with it with the size correction. The values leave that gain out.", "At a charge of +1 the second hole comes out 1.05 eV less deep than the first, but from plain r²SCAN, which tends to spread such carriers. So that charge may well lie lower, and its energy and levels aren't settled.", "These numbers aren't settled, and are only for information. With the Fermi level at the valence-band top, the formation energy came out at 3.22 eV at a charge of +3 and 1.10 eV at +1. Counted from the valence-band top, the runs put the level (+1/0) at 0.34 eV.", "With the Fermi level less than 0.57 eV below the conduction-band bottom its energy is below zero, so it would form until it had pushed the Fermi level back. No growth is in equilibrium with so unstable a crystal. Its own atoms' chemical potentials are on average 0.32 eV higher than those that are used, and one element's may be many times that, which would shift the formation energies, but not the levels.", "Each charge's spin was chosen at a k-point that splits degenerate levels, and in PBEsol unless another came close there, so a higher one may be the true one. HSE06 often makes so wide a gap too narrow, by a few tenths of an eV or, in the widest, by over 2 eV, so levels may lie further from one edge or both than is given, and one just inside the true gap may be missed. The edges' error also passes into the formation energies of charged states, and of those with a shallow or localised carrier."]}, "run_times": {"this_property": ["Our DFT code, r²SCAN single point, 2 runs (12 atoms): 7 s (288 k-points) and 9 s (60 k-points) on 4 vCPUs.", "Our DFT code, r²SCAN single point with band energies, 3 runs (12 atoms): from 5 s (60 k-points, bands at 12 k-points) to 13 s (60 k-points, bands at 106 k-points) on 4 vCPUs (Intel Xeon 6975P-C), summing to 28 s.", "Our DFT code, HSE06 single point with band energies (12 atoms, 60 k-points, bands at 2 k-points): 10 min on 16 vCPUs (AMD EPYC).", "Our DFT code, r²SCAN DFPT Γ-point phonons, permittivity and Born charges with their ground state (12 atoms, 128 k-points, further k-points of its own for the field's response): 2.3 min on 4 vCPUs (Intel Xeon Platinum 8488C).", "pydefect, finite-size charge corrections, 22 runs: 2 to 6 s each on 4 vCPUs, summing to 68 s.", "Its runs, timed or not, include those on the perfect crystal, and any on an element, but not those behind its hull of competing phases."]}}